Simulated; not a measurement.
{"formula": "Na4MgTeO6", "space_group": "C2", "property": "point defect", "of": {"defect": "Al on Mg's site"}, "method": {"name": "HSE06 supercell at one k-point, with the atoms held where r²SCAN left them after a search in PBEsol, and corrected for its size", "program": "VASP 6.6.1, with our DFT code for the band gap and the permittivities, and pydefect 0.10.1 for the correction"}, "notes": ["Charges from +1 to −1 were calculated, in a supercell of 96 atoms whose images lie 10.9 Å apart. There, at one mean-value k-point, away from Γ, VASP relaxed twelve defect structures with PBEsol, and then, with r²SCAN, the best at each charge that the defect held. A relaxation stops, often at its first step in the second functional, once it is predicted to gain under 4 meV more in the first or 8 meV in the second, and that gain is counted. One that runs out of steps may have up to 50 meV left. The size correction (after Kumagai and Oba) uses a static permittivity of 6.8 to 10.8 by axis.", "VASP then ran HSE06 on three of the defect's structures and on the perfect cell, with the atoms held. Those are the states that were stable in r²SCAN or might become so, and the hybrid hasn't tested any other charge. The valence-band top is the perfect cell's highest level, moved by r²SCAN's step from its k-point to the true top, and the gap of 4.6 eV is HSE06's by our DFT code. These values leave out spin–orbit coupling, which hardly changes the ground state's gap.", "Only the nearest neighbours are listed, so longer bonds may be left out.", "The remaining notes are on the crystal's structure and ground state.", "The gap in r²SCAN is typically 20 to 30% too narrow, by our tests."], "caution": "Some of these results are doubtful; see the notes after them.", "values": {"host_band_gap_eV": 4.6, "stable_charges": null, "transition_levels": [{"charges": "+1/-1", "above_valence_band_eV": null, "below_conduction_band_eV": null}]}, "structure": {"cell": {"a": 5.449, "b": 9.397, "c": 5.67, "beta": 109.25}, "sites": [["Na", "2a", 0, 0, 0], ["Na", "2a", 0, 0.3177, 0], ["Na", "2a", 0, 0.6637, 0], ["Na", "2b", 0, 0.1597, 0.5], ["Mg", "2b", 0, 0.8273, 0.5], ["Te", "2b", 0, 0.4927, 0.5], ["O", "4c", 0.2001, 0.6477, 0.7077], ["O", "4c", 0.225, 0.4811, 0.296], ["O", "4c", 0.2361, 0.351, 0.709]], "relaxed_in": "r²SCAN", "starting_structure": "a guess, made by putting other elements into another crystal's structure, and relaxing or resizing it with learned potentials"}, "ground_state": {"method": "r²SCAN", "program": "our DFT code", "energy_above_hull_meV_per_atom": 0, "magnetic_order": "none"}, "notes_on_the_results": {"notes": ["As the Fermi level rises through the gap, the defect's charge seems to go from +1 to −1. (+1/−1) isn't settled: at a charge of 0, the study in r²SCAN, with self-interaction taken out, traps its electron, and the hybrid binds it less than that study does, and by under 0.6 eV if at all, on a structure from that study. Whatever that state's energy, the charges +1 and −1 cross 4.21 eV above the valence-band top and 0.40 eV below the conduction-band bottom, so the donor level is at least that deep. The charge of −1 may not be stable at all, since the state at a charge of 0 may lie lower.", "Counting from the valence-band top, the study from r²SCAN's energies, in the same gap, has (+1/0) at 3.35 eV. That study's energy at a charge of 0 isn't plain r²SCAN's, whose self-interaction tends to spread a carrier. The trapped electron's energy is taken from its orbital, as calculated in the same structure without that carrier. Not all of that study's levels are settled.", "At a charge of +1, it has 6 O at 1.97 to 2.00 Å, where Mg had 6 O at 2.13 to 2.16 Å. At a charge of −1, it has 6 O at 1.85 to 2.10 Å, where Mg had 6 O at 2.13 to 2.16 Å.", "With self-interaction taken out, the study in r²SCAN traps an electron 1.25 eV from the conduction-band bottom, at a charge of 0. Methods can differ by half an eV or more on such a carrier, even on one structure.", "These further numbers aren't settled. A state at a charge of 0 isn't counted, since a carrier is bound less than in r²SCAN with its self-interaction taken out. If it is counted, then by HSE06's own states, at +1, 0 and −1, the metastable (+1/0) lies 0.33 eV below the conduction-band bottom.", "No starting structure put a second electron into the first one's distortion, so a state with two may lie lower than any here, which would deepen its level or add one.", "HSE06 often makes so wide a gap too narrow, by a few tenths of an eV or, in the widest, by over 2 eV, so levels may lie further from one edge or both than is given, and one just inside the true gap may be missed.", "Another form of this crystal is 1 meV per atom lower, so this one may be unstable to a distortion that this supercell can't hold."], "on_the_method": {"known_error": "Twenty donors' levels were 0.13 eV from measured ones on average, but the eight deeper than 0.1 eV were 0.3 off and the worst 1.2."}}, "run_times": {"this_property": ["Our DFT code, r²SCAN single point (12 atoms, 84 k-points): 12 s on 4 vCPUs (Intel Xeon).", "Our DFT code, HSE06 single point with band energies (12 atoms, 36 k-points, bands at 1 k-point): 48 s on 16 vCPUs (Intel Xeon).", "Our DFT code, r²SCAN single point with band energies (12 atoms, 135 k-points, bands at 4 k-points): 17 s on 4 vCPUs (Intel Xeon).", "Our DFT code, r²SCAN DFPT Γ-point phonons, permittivity and Born charges with their ground state (12 atoms, 84 k-points, further k-points of its own for the field's response): 41 s on 16 vCPUs (Intel Xeon).", "pydefect, finite-size charge corrections, 17 runs: 1 to 2 s each on 4 vCPUs, summing to 33 s.", "Its runs, timed or not, include those on the perfect crystal, and the semilocal search for the defect's structures."]}}